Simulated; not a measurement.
{"material": "amorphous As₃₂Ge₁₉S₂₈Te₂₁", "family": "infrared chalcogenide glasses", "design": {"base": "As", "second": "S", "second_percent": 28, "third": "Ge", "third_percent": 19, "fourth": "Te", "fourth_percent": 21}, "nominal_atomic_percent": {"As": 32.0, "Ge": 19.0, "S": 28.0, "Te": 21.0}, "method": "A learned potential (a NEP) cooled 6 melts of about 100 atoms (starting temperature 1200 K) at 0.7 K/ps, under 0.3 GPa, and another, PET-MAD, annealed them. r²SCAN+rVV10 then relaxed each glass's atoms and volume at 0 K. The melts were cooled under a load, which was chosen to bring six trial glasses near their measured densities. So fast a quench leaves more disorder than a real glass has, and the composition may really crystallise or unmix. VASP then calculated the cells in r²SCAN+rVV10 at one k-point, without spin. A cell counts as relaxed if no force is over 0.15 eV/Å. A learned potential proposes how the ions follow a strain or a field, and directions in which it slides are pinned. That can leave one cell's modulus a fifth too high. The moduli are Voigt's averages, an upper bound. Neighbours are counted within 0.4 Å of the sum of their covalent radii but not across four-membered rings, and their means are over the atoms. The mean bond length averages each kind of bond's median. The formation energy is from the elements' crystals and molecules, whose runs had their own cutoff and k-meshes, with no correction. The electrons' responses are plain r²SCAN's. The spectrum is of independent electrons on a finer mesh, with the empty bands raised by HSE06's shift. Tauc's line is fitted where α is 100,000 to 400,000 per cm. The index is at 1550 nm, from that spectrum alone. The index leaves out the defects' absorption, below the Tauc gap or under 0.25 eV in r²SCAN. A nearly gapless cell's index can be a fifth from the others'.", "check_against_measurements": {"summary": "Against measurements on chalcogenide films and glasses, this method's mean error, and its root-mean-square error in a change, were: density 3% low and 4% (32 cases, and 1 with no value); Young's modulus 14% low and 20% (32 cases); index 7% high and 11% (18 cases); dielectric constant κ 4% high and 24% (8 cases, and 2 with no value); Tauc gap 22% low and 29% (27 cases). Over amorphous materials of all sorts, they were 1% high and 2% for 50 bond lengths, and 1% high and 13% for 53 coordination numbers. Between like materials the Tauc gap did no better than predicting no change. There were too few cases to judge dielectric constant κ. No formation energy or thermal conductivity was compared.", "properties": {"density": {"bar": "met", "least_change_taken_as_resolved": "10%"}, "Young's modulus": {"bar": "missed, with an error in a change of 20%, against a bar of 13% and 44% for predicting no change", "least_change_taken_as_resolved": "22%"}, "refractive index": {"bar": "missed, with an error in a change of 11%, against a bar of 3.5% and 22% for predicting no change", "least_change_taken_as_resolved": "13%"}, "mean bond length": {"bar": "missed, with an error in a change of 2.7% among films, against a bar of 2% and 22% for predicting no change", "least_change_taken_as_resolved": "4%"}, "mean coordination number": {"bar": "missed, with an error in a change of 13% (15% among films), against a bar of 10% and 69% for predicting no change", "least_change_taken_as_resolved": "17%"}}, "failed": {"Tauc gap, between like materials": "an error in a change of 29%, against a bar of 9% and 24% for predicting no change"}}, "remarks": ["Tauc's line is fitted to the cells' mean r²SCAN spectrum of independent electrons, raised by that much, where α is 100,000 to 400,000 cm⁻¹."], "density_g_per_cm3": {"mean": 4.291, "standard_error": 0.035, "cells": 6}, "youngs_modulus_gpa": {"mean": 21.276, "standard_error": 1.565, "cells": 6}, "refractive_index": {"mean": 3.191, "standard_error": 0.019, "cells": 4}, "static_dielectric_constant": {"mean": 14.701, "standard_error": 0.242, "cells": 3}, "tauc_gap_ev": {"mean": 1.033, "standard_error": 0.064, "cells": 4}, "mean_coordination": {"mean": 2.713, "standard_error": 0.008, "cells": 6}, "mean_bond_length_angstrom": {"mean": 2.442, "standard_error": 0.003, "cells": 6}, "formation_energy_ev_per_atom": {"mean": -0.051, "standard_error": 0.004, "cells": 6}, "reuss_lower_bound_on_youngs_modulus_gpa": 18.495, "neighbours": {"As": {"As": {"number": 1.51, "median_distance_angstrom": 2.501}, "Ge": {"number": 0.38, "median_distance_angstrom": 2.477}, "S": {"number": 0.448, "median_distance_angstrom": 2.272}, "Te": {"number": 0.682, "median_distance_angstrom": 2.648}}, "Ge": {"As": {"number": 0.64, "median_distance_angstrom": 2.477}, "Ge": {"number": 0.088, "median_distance_angstrom": 2.557}, "S": {"number": 2.202, "median_distance_angstrom": 2.251}, "Te": {"number": 0.956, "median_distance_angstrom": 2.613}}, "S": {"As": {"number": 0.512, "median_distance_angstrom": 2.272}, "Ge": {"number": 1.494, "median_distance_angstrom": 2.251}}, "Te": {"As": {"number": 1.04, "median_distance_angstrom": 2.648}, "Ge": {"number": 0.865, "median_distance_angstrom": 2.613}, "Te": {"number": 0.19, "median_distance_angstrom": 2.861}}}, "spectrum": {"note": "Near and below the gap it includes the defect states that so fast a quench leaves.", "photon_energy_ev": [0.5, 1.0, 1.5, 2.0, 2.5, 3.0, 3.5, 4.0], "epsilon_2": [2.502, 0.889, 2.174, 5.03, 7.078, 8.613, 9.379, 9.909]}, "notes_on_the_results": {"remarks": ["Cell 4 gave no response to a field. Its gap in r²SCAN is under 0.25 eV, which is too narrow for a finite field.", "HSE06's highest filled and lowest empty levels at Γ, which may be a defect's, lie 1.05, 0.84, 1.22, 0.12 eV apart in the cells. It puts the six levels on each side of the gap 0.40 eV further apart, on average, than r²SCAN does.", "The cells' own indices are 3.196, 3.231, 3.198, 3.138, and those cells' mean density is 4.265 g/cm³."]}, "run_times": ["melt and quench on a learned NEP in LAMMPS, and an anneal on PET-MAD-S 1.6, 6 runs (100 atoms): 968 to 1,275 s each on 4 vCPUs (AMD EPYC).", "r²SCAN+rVV10 relaxation in VASP, 6 runs (100 atoms): 389 to 1,503 s each on 16 vCPUs (AMD EPYC).", "r²SCAN response to a field in VASP, 3 runs (100 atoms): 2,309 to 3,172 s each on 16 vCPUs (AMD EPYC).", "r²SCAN+rVV10 force constants in VASP, 3 runs (100 atoms): 605 to 731 s each on 16 vCPUs (AMD EPYC).", "r²SCAN+rVV10 elastic constants in VASP, 6 runs (100 atoms): 812 to 1,307 s each on 16 vCPUs (AMD EPYC).", "HSE06 levels in VASP, 4 runs (100 atoms): 148 to 1,420 s each on 16 vCPUs (AMD EPYC).", "r²SCAN optical spectrum in VASP, 4 runs (100 atoms): 679 to 999 s each on 16 vCPUs (AMD EPYC).", "r²SCAN response to a field in VASP, with no result: 104 s on 16 vCPUs (AMD EPYC)."]}